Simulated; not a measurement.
{"formula": "Gd3ZnO", "space_group": "Pm-3m", "property": "magnetic ground state among collinear orders", "method": {"name": "r²SCAN", "program": "dft", "known_error": "On compounds whose moments are Gd's in our tests, it told rightly whether a magnet has a net moment or is an antiferromagnet in 74 of 88, and gave a net moment to 14 of the 68 antiferromagnets. Its competing phases and elements may have used one too. Put on one zero, their energies agreed within 0.13 meV per atom in nine of ten, but about one magnetic run in fifty ended in another state."}, "notes": ["The moments are spins alone, and a site's is that within a sphere whose radius is about 0.4 of its atom's shortest bond.", "r²SCAN can choose the wrong magnetic order in a metal."], "caution": "Some of these results are doubtful; see the notes after them.", "values": {"magnetic_order": "antiferromagnetic", "kind_of_order_is_decided_in_this_method": true, "net_moment_μB_per_formula_unit": 0.0, "site_moments_μB": {"Gd": [7.04, -7.04, 7.0, -7.0], "Zn": [0.03, -0.03]}, "list_of_orders": [{"order": "the ground state's order (spins opposed in 1/3 of the Gd–Gd pairs at 3.38 Å and 1/3 of the bridged Gd–Gd pairs at 4.78 Å)", "energy_meV_per_magnetic_atom": -12.6}, {"order": "spins opposed in half of the Gd–Gd pairs at 3.38 Å and all of the bridged Gd–Gd pairs at 4.78 Å", "energy_meV_per_magnetic_atom": -7.1}, {"order": "spins opposed in 2/3 of the Gd–Gd pairs at 3.38 Å and 1/3 of the bridged Gd–Gd pairs at 4.78 Å", "energy_meV_per_magnetic_atom": -6.5}, {"order": "parallel spins", "energy_meV_per_magnetic_atom": 0}]}, "structure": {"cell": {"a": 4.776}, "sites": [["Gd", "3c", 0, 0.5, 0.5], ["Zn", "1a", 0, 0, 0], ["O", "1b", 0.5, 0.5, 0.5]], "relaxed_in": "r²SCAN", "starting_structure": "a calculated one from the Alexandria database"}, "ground_state": {"method": "r²SCAN", "program": "dft", "energy_above_hull_meV_per_atom": 79}, "notes_on_the_results": {"notes": ["By their coarse meshes of k-points, the list's energies can be several meV off.", "Spins are opposed in 1/3 of the Gd–Gd pairs at 3.38 Å and in 1/3 at 4.78 Å. The spins form (100) layers 2.4 Å apart, two up and two down. The pairs that O bridges at over 140° are Gd–O–Gd at 4.78 Å (180°), 1/3 opposed.", "This is the lowest state found from five collinear starts. The list's distances and energies, per Gd, are from rougher runs with fewer k-points, on the structure relaxed from parallel spins. With the two compared states relaxed and with the full k-points, this state lies 14.7 meV per Gd below parallel spins. The list leaves out further states, from +7.8 up.", "In its magnetic order, a distortion strains the crystal by up to 0.4% and shifts atoms by up to 0.03 Å, which is averaged out in the structure that is given. Before that averaging, 2/3 of Gd has 2 O at 2.38 Å and 1/3 has 2 O at 2.39 and 2.41 Å."]}}